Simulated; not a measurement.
{"formula": "MgAgBi", "space_group": "R3m", "property": "plasma frequency and Fermi velocity", "method": {"name": "r²SCAN+rVV10", "program": "The DFT code and BoltzTraP2 26.3.1", "known_error": "In our tests on 28 metals, its plasma frequencies missed the measured ones by 13% in the median and were mostly too high, most of all in the magnets Fe and FeSn, at 1.7 and 2.6 times the measured."}, "notes": ["BoltzTraP2 interpolated the bands from 144 irreducible k-points. The sums over the Fermi surface are at 300 K, without spin–orbit coupling. The plasma frequency is Drude's, unscreened. All electrons are taken to have one mean free path λ, which isn't calculated. Correlations that make electrons heavier are left out."], "values": {"plasma_frequency_eV": 3.51, "rms_fermi_velocity_1e5_m_per_s": 7.33, "resistivity_times_mean_free_path_1e-16_ohm_m2": 31.2, "lowest_plasma_frequency_eV": 3.27, "highest_plasma_frequency_eV": 3.94, "resistivity_times_mean_free_path_along_best_axis_1e-16_ohm_m2": 27.0, "resistivity_times_mean_free_path_along_worst_axis_1e-16_ohm_m2": 33.8}, "structure": {"cell": {"a": 4.772, "c": 22.202}, "sites": [["Mg", "3a", 0, 0, 0], ["Mg", "3a", 0, 0, 0.4271], ["Ag", "3a", 0, 0, 0.1288], ["Ag", "3a", 0, 0, 0.6981], ["Bi", "3a", 0, 0, 0.2872], ["Bi", "3a", 0, 0, 0.8358]], "relaxed_in": "r²SCAN+rVV10", "starting_structure": "a calculated one from the Alexandria database"}, "ground_state": {"method": "r²SCAN+rVV10", "program": "dft", "energy_above_hull_meV_per_atom": 91, "magnetic_order": "none"}, "notes_on_the_results": {"notes": ["The plasma frequency is 3.27 eV in the ab plane and 3.94 along c, with a root mean square of 3.51. On their own k-mesh, these sums have 0.21 states per eV and atom at the Fermi level.", "The resistivity times λ is 33.8 × 10⁻¹⁶ Ω m² in the ab plane and 27.0 along c, with a harmonic mean of 31.2.", "The remaining notes are on the crystal's structure and ground state.", "Another structure of this formula, one built by analogy with a form of MgAgSb, in space group F-43m, lies 48 meV per atom below the crystal."]}, "run_times": {"this_property": ["r²SCAN+rVV10 single point with band energies (6 atoms, 320 k-points, bands at 58 k-points): 22 s on 4 vCPUs (Intel Xeon).", "r²SCAN+rVV10 single point with band energies, 2 runs (6 atoms, 320 k-points): 6 s (bands at 144 k-points) and 22 s (bands at 320 k-points) on 16 vCPUs.", "BoltzTraP2, band interpolation and Boltzmann transport, 2 runs (6 atoms, 3 bands): 4 s (58 irreducible k-points) and 4 s (144 irreducible k-points) on 4 vCPUs (AMD EPYC).", "Together these used 9.5 vCPU-minutes."]}}